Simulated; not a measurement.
{"formula": "AlCrF6", "space_group": "R-3", "property": "surface energy and band edges", "of": {"face": "(1 0 -1 4)", "termination": "2 F, with AlCrF2 at 1.00 Å beneath it as cut"}, "method": {"name": "r²SCAN+U (U = 1 eV on Cr) on a slab, with HSE06 for the band edges that are marked so", "program": "dft", "known_error": "Magnets with a gap are untested, and on ten faces of other crystals ionisation energies were on average 0.8 eV too low in r²SCAN and 0.4 eV off in HSE06, and up to 1.7 and 1.1 too low. No slab in those tests had a U."}, "notes": ["The slab was started in the crystal's magnetic order, and no other was tried at the face.", "The band edges are the crystal's own, and leave out the face's states in the gap.", "The moments are sizes, for each element's outermost atoms, however deep those lie. Each is within a sphere whose radius is about 0.4 of its atom's shortest bond, so a change in that bond at the face changes the value by that alone.", "The cut breaks 5.7 Al–F (1.81 Å) and 5.7 Cr–F (1.91 Å) bonds per nm², for the two new faces together.", "With a U, the d or f electrons at a face may have several states, and no other was sought.", "The slab is bare and stoichiometric. A learned potential (PET-OMat) chose its cut and starting positions, from which r²SCAN+U relaxed it, with its middle held. A reconstruction may have been missed.", "The remaining notes are on the crystal's structure and ground state.", "In our tests on five chlorides and bromides, the gap in r²SCAN with a U was up to 1.5 eV too narrow. We have tested no fluoride, whose gap may be several eV too narrow.", "r²SCAN+U can choose the wrong magnetic order, or give one to a crystal that really has none."], "caution": "The crystal's structure or ground state is in some doubt; see the notes after the results.", "values": {"surface_energy_J_per_m2": 1.16, "ionisation_energy_eV": 9.78, "electron_affinity_eV": 5.91, "ionisation_energy_hse06_eV": 11.0, "electron_affinity_hse06_eV": 5.37, "gap_at_face_eV": 2.73, "filled_surface_states_above_valence_top_eV": 0.88, "empty_surface_states_below_conduction_bottom_eV": 0.25, "tensile_surface_stress_averaged_over_directions_N_per_m": 0.2, "outer_atoms_move_out_from_slab_middle_A": {"F": {"least": 0.03, "greatest": 0.4}}, "moment_within_spheres_of_topmost_atoms_μB": {"Cr": 2.25}, "their_moment_within_spheres_in_the_crystal_μB": {"Cr": 2.41}}, "structure": {"cell": {"a": 4.907, "c": 12.886}, "sites": [["Al", "3a", 0, 0, 0], ["Cr", "3b", 0, 0, 0.5], ["F", "18f", 0.0106, 0.3953, 0.7475]], "relaxed_in": "r²SCAN+U (U = 1 eV on Cr)", "starting_structure": "a calculated one from the Alexandria database", "slab": {"atoms": 56, "thickness_A": 18.0, "surface_cell": {"a": 4.91, "b": 7.11, "gamma": 90.0}}}, "ground_state": {"method": "r²SCAN+U", "program": "dft", "energy_above_hull_meV_per_atom": 6, "magnetic_order": "ferromagnetic", "kind_of_order_is_decided_in_this_method": false}, "notes_on_the_results": {"notes": ["The remaining notes are on the crystal's structure and ground state.", "The magnetic order is undecided, since the lowest states are too close to rank with confidence.", "The gap depends on the order: in r²SCAN+U and on the same k-points, another state, with opposed spins and no net moment, has a gap that is 0.16 eV wider."]}, "run_times": {"this_property": ["The learned potential PET-OMat, first guess at the structure, which DFT may not use (8 atoms): 11 s on 4 vCPUs (Intel Xeon).", "The learned potential PET-OMat, screening and relaxations of candidate slabs, 3 runs (at most 96 atoms): from 72 s (1 face) to 6.4 min (14 faces) on 16 vCPUs (AMD EPYC), summing to 10 min.", "r²SCAN+U relaxation in a fixed cell, 6 runs (spin-polarised, cell with vacuum): from 22 s (24 atoms, 16 k-points, 5 steps) to 73 s (80 atoms, 8 k-points, 6 steps) on 16 vCPUs (AMD EPYC), summing to 4.5 min.", "r²SCAN+U single point, 9 runs (spin-polarised): from 10 s (16 atoms, 90 k-points) to 64 s (80 atoms, 15 k-points, cell with vacuum) on 16 vCPUs (AMD EPYC), summing to 4.0 min.", "r²SCAN+U single point, 3 runs (spin-polarised): from 12 s (8 atoms, 150 k-points) to 29 s (24 atoms, 9 k-points, cell with vacuum) on 4 vCPUs (AMD EPYC), summing to 56 s.", "r²SCAN+U single point with band energies, 3 runs (spin-polarised, cell with vacuum): from 64 s (40 atoms, 20 k-points, bands at 38 k-points) to 2.0 min (80 atoms, 15 k-points, bands at 29 k-points) on 16 vCPUs (AMD EPYC), summing to 4.6 min.", "r²SCAN+U single point with band energies, 2 runs (8 atoms, bands at 1 k-point, spin-polarised): 6 s (98 k-points) and 8 s (4×4×4 k-mesh) on 4 vCPUs (AMD EPYC).", "HSE06 single point (8 atoms, 4×4×4 k-mesh, spin-polarised): 13 s on 16 vCPUs (AMD EPYC).", "HSE06 single point, 3 runs (spin-polarised, cell with vacuum): from 46 s (24 atoms, 9 k-points) to 2.2 min (48 atoms, 6 k-points) on 16 vCPUs (AMD EPYC), summing to 4.6 min.", "Together these used 7.5 vCPU-hours.", "These runs were for 3 cuts of its faces together."]}}